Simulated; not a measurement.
{"formula": "SrNiPdZn", "space_group": "R3m", "property": "optical response and colour of a metal", "method": {"name": "r²SCAN", "program": "dft", "known_error": "In our tests on 21 metals, its reflectance near 633 nm missed the measured one by 4 percentage points in the median, but by 19 to 28 in copper, TiN and AuAl₂, and in an earlier test by 38 in VN."}, "notes": ["The spectrum is that of independent particles, without local fields or spin–orbit coupling. The free electrons' damping isn't calculated, but taken as 0.1 eV. The transitions between bands are smeared by 0.1 eV, and their lifetimes, which would smooth peaks and dips, are left out.", "A reflectance is a flat surface's at normal incidence, and the colour is that of its mirror reflection in daylight. They and ε are means over polarisations. The film is free-standing and has that mean ε, and the sunlight is AM1.5G. The sphere is far smaller than the wavelength, and a value for a range is a mean over photon energy.", "The lowest plasmon is taken as the first energy at which ε₁ rises through zero with an ε₂ under 2, or under 5 if that zero is sharp. The strongest peak of energy loss can lie far higher."], "values": {"unscreened_plasma_energy_of_free_electrons_eV": 4.91, "least_unscreened_plasma_energy_over_polarisations_eV": 3.48, "polarisation_of_plasmon_and_onset": "across c", "lowest_plasmon_eV": 6.27, "interband_onset_eV": null, "reflectance_percent": {"450 nm": 52, "550 nm": 52, "633 nm": 53, "650 nm": 52}, "permittivity_at_633_nm": {"ε1": -3.9, "ε2": 13}, "interband_ε2": {"0.5 eV": 58, "0.75 eV": 14, "1 eV": 14, "1.25 eV": 13, "1.5 eV": 14, "2 eV": 13, "3 eV": 6.9, "5 eV": 2.9}, "plasmonic_quality_−ε1/ε2_at_633_nm": 0.3, "colour_CIELAB": {"L*": 78, "a*": -1, "b*": 1, "C*": 2}, "sunlight_absorbed_by_an_opaque_piece_percent": 41, "daylight_through_a_10_nm_film_percent": 35, "width_of_hyperbolic_range_eV": 0.0, "absorption_of_a_small_sphere_in_water_um2_per_um3": {"400 to 700 nm": 22, "700 to 1350 nm": 7.9}, "mean_interband_ε2_from_800_to_2500_nm": 17}, "structure": {"cell": {"a": 4.286, "c": 15.602}, "sites": [["Sr", "3a", 0, 0, 0], ["Ni", "3a", 0, 0, 0.1869], ["Pd", "3a", 0, 0, 0.8072], ["Zn", "3a", 0, 0, 0.5055]], "relaxed_in": "r²SCAN", "starting_structure": "a calculated one from the Alexandria database"}, "ground_state": {"method": "r²SCAN", "program": "dft", "energy_above_hull_meV_per_atom": 72, "magnetic_order": "none"}, "notes_on_the_results": {"notes": ["The free electrons' plasma energy is 4.91 eV (5.5 across c and 3.5 along c). The plasmon is given for light polarised across c, where the crystal conducts best. With the transitions between bands, the lowest plasmon lies at 6.27 eV, where that polarisation's ε₁ rises through zero and ε₂, with the free electrons' part, is 1.6. By axis, the lowest plasmons are: 6.27 eV across c and none under 8 eV (a zero at 0.99 eV is too damped) along c.", "For light polarised across c, the ε₂ of the transitions between bands is already over 1 at 0.3 eV, the lowest energy that is looked at, so no onset is given. A clear window, in which it stays under 1 just above the plasmon, is looked for only where the plasmon lies under 5 eV.", "At 633 nm, by axis, ε is −8.2 + 15i across c and 4.7 + 8.6i along c. Depending on the polarisation, it reflects 62% across c and 34% along c, a contrast of 29 points by the unrounded values.", "Between 0.5 and 5 eV, a small sphere of it in water absorbs with its most prominent peak at 4.87 eV, where its cross-section for each volume is 136 μm² per μm³ and ε is −2.2 + 2.5i for the polarisation that absorbs most. The sphere's plasmon needs ε₁ near −3.5 and a small ε₂.", "From 1.22 eV to 3.91 eV, ε₁ is negative for one polarisation and positive for another, and that is the widest of several such stretches. But to count as hyperbolic it has to be larger in size than ε₂ in both, and no such range is 0.05 eV wide. Within that stretch it comes nearest at 2.92 eV, where ε is −5.4 + 6.6i across c and 4.9 + 7.1i along c."]}, "run_times": {"this_property": ["r²SCAN single point with independent-particle optics (4 atoms, 700 k-points, 175-point k-mesh for the optics, 70 bands, k·p interpolation between the k-points): 51 s on 4 vCPUs (AMD EPYC)."]}}